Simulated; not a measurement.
{"formula": "AuIn2S", "space_group": "R-3m", "property": "Mössbauer parameters", "of": {"nucleus": "197Au"}, "method": {"name": "r²SCAN", "program": "dft", "known_error": "Those of linear gold(I) were 11 to 38% too small, and those of square-planar gold(III) up to 1.9 mm/s off, most of all where the measured one is near zero."}, "notes": ["Spin–orbit coupling is left out, which can move the gradients at and beside Au and In. In our tests it moved some heavy elements' by next to nothing, and Bi's in Bi₂Se₃ by over half.", "The line was fitted to shifts from −1.47 to +2.45 mm/s, so one outside that range may be further off."], "structure": {"cell": {"a": 3.756, "c": 21.487}, "sites": [["Au", "3a", 0, 0, 0], ["In", "6c", 0, 0, 0.2491], ["S", "3b", 0, 0, 0.5]], "relaxed_in": "r²SCAN", "starting_structure": "a calculated one from the Alexandria database"}, "values": {"sites": {"Au": {"isomer_shift_mm_per_s": null, "quadrupole_splitting_mm_per_s": -1.82, "Vzz_1e21_V_per_m2": -17.2, "asymmetry": 0, "Vzz_axis": "along c"}}}, "ground_state": {"method": "r²SCAN", "program": "dft", "energy_above_hull_meV_per_atom": 63, "magnetic_order": "none"}, "notes_on_the_results": {"notes": ["The parameters are for atoms at rest. Velocities are for the γ ray of 77.3 keV. The splitting has the sign of eQVzz, for the ground level's tabulated quadrupole moment Q of +547 mb (Stone, IAEA, INDC(NDS)-0833, 2021).", "At Au the isomer shift comes out as +4.73 mm/s.", "By Löwdin's projections in the DFT code, Au's d orbitals hold 9.66 electrons, and dxy + dx²−y² − (dxz + dyz)/2 − dz² is +0.04, with z along the axis of Vzz. These counts move charge from anions to cations, so they compare only between sites with like neighbours, and to about 0.03 electron. A positive imbalance makes Vzz more positive, but uneven p orbitals, which aren't counted, often outweigh it.", "The isomer shift is against a source in Pt, from the density at the nucleus by a straight line that is fitted to the measured shifts of 12 sites. It misses those by nearly a fifth of their range, so the shift isn't given as a value."]}, "run_times": {"this_property": ["r²SCAN single point with electric field gradients (4 atoms, 13,500 k-points): 2.2 min on 4 vCPUs (Intel Xeon).", "r²SCAN single point with electric field gradients on a coarser k-mesh as a check (4 atoms, 5,324 k-points): 19 s on 4 vCPUs (Intel Xeon).", "r²SCAN single point (4 atoms, 2,916 k-points): 20 s on 4 vCPUs (AMD EPYC).", "Together these used 12 vCPU-minutes."]}}